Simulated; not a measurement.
{"formula": "CaZn(CO3)2", "space_group": "R-3", "property": "point defect", "of": {"defect": "interstitial Zn"}, "method": {"name": "HSE06 supercell at one k-point, with the atoms held where r²SCAN left them after a search in PBEsol, and corrected for its size", "program": "VASP 6.6.1, with our DFT code for the band gap and the permittivities, and pydefect 0.10.1 for the correction"}, "notes": ["Charges from +2 to 0 were calculated, in a supercell of 80 atoms whose images lie 9.6 Å apart. There, at one mean-value k-point, away from Γ, VASP relaxed seven defect structures with PBEsol, and then, with r²SCAN, the best at each charge that the defect held. A relaxation stops, often at its first step in the second functional, once it is predicted to gain under 4 meV more in the first or 8 meV in the second, and that gain is counted. One that runs out of steps may have up to 50 meV left. The size correction (after Kumagai and Oba) uses a static permittivity of 8.0 to 9.9 by axis.", "Each charge's spin was chosen at a k-point that splits degenerate levels, and in PBEsol unless another came close there, so a higher one may be the true one. Only its likeliest places were calculated, so a lower one may have been missed. Only the nearest neighbours are listed, so longer bonds may be left out.", "The remaining notes are on the crystal's structure and ground state.", "The gap in r²SCAN is typically 20 to 30% too narrow, by our tests."], "caution": "Some of these results are doubtful; see the notes after them.", "structure": {"cell": {"a": 4.812, "c": 16.017}, "sites": [["Ca", "3a", 0, 0, 0], ["Zn", "3b", 0, 0, 0.5], ["C", "6c", 0, 0, 0.2423], ["O", "18f", 0.0275, 0.2799, 0.2436]], "relaxed_in": "r²SCAN", "starting_structure": "a calculated one from the Materials Project"}, "values": {"host_band_gap_eV": 6.18, "stable_charges": [2, 1, 0], "further_charges_may_be_stable": true, "transition_levels": [{"charges": "+2/+1", "above_valence_band_eV": 3.29, "below_conduction_band_eV": 2.89}, {"charges": "+1/0", "above_valence_band_eV": 4.25, "below_conduction_band_eV": 1.93}]}, "ground_state": {"method": "r²SCAN", "program": "our DFT code", "energy_above_hull_meV_per_atom": 1, "magnetic_order": "none"}, "notes_on_the_results": {"notes": ["VASP then ran HSE06 on three of the defect's structures and on the perfect cell, with the atoms held. Those are the states that were stable in r²SCAN or might become so, and the hybrid hasn't tested any other charge. The valence-band top is the perfect cell's highest level, moved by r²SCAN's step from its k-point to the true top, and the gap of 6.2 eV is HSE06's by our DFT code.", "As the Fermi level rises through the gap, the defect's charge goes from +2 to +1, then 0. (+2/+1) lies 3.29 eV above the valence-band top and 2.89 eV below the conduction-band bottom. (+1/0) lies 4.25 eV above the valence-band top and 1.93 eV below the conduction-band bottom. No negative state was found to be stable in the gap.", "Counting from the valence-band top, the study from r²SCAN's energies, in the same gap, has (+2/+1) at 3.21 eV; (+1/0) at 4.11 eV.", "At a charge of +2, it has 3 O at 1.87 Å, and one Zn atom has moved 1.3 Å away from it. At a charge of +1, with one unpaired electron and 64% of the atoms' spin on two Zn, it has 3 O at 1.93 Å and 1 Zn at 2.31 Å, and one Zn atom has moved 1.2 Å away from it. At a charge of 0, it has 3 O at 2.02 to 2.32 Å and 1 Zn at 2.17 Å, and one O atom has moved 1.2 Å away from it.", "No run was made at a negative charge, since the search stops where PBEsol shows no level of the defect's own for more electrons, so such a state isn't ruled out.", "HSE06 often makes so wide a gap too narrow, by a few tenths of an eV or, in the widest, by over 2 eV, so levels may lie further from one edge or both than is given, and one just inside the true gap may be missed."], "on_the_method": {"known_error": "This sort of defect wasn't checked systematically, but donors' levels deeper than 0.1 eV were 0.3 eV from measured ones on average, and anion vacancies' 0.5 eV."}}, "run_times": {"this_property": ["Our DFT code, r²SCAN single point (10 atoms, 98 k-points): 5 s on 4 vCPUs (AMD EPYC).", "Our DFT code, HSE06 single point with band energies (10 atoms, 4×4×4 k-mesh, bands at 2 k-points): 18 s on 16 vCPUs (AMD EPYC).", "Our DFT code, r²SCAN single point with band energies (10 atoms, 196 k-points, bands at 4 k-points): 7 s on 4 vCPUs (AMD EPYC).", "Our DFT code, r²SCAN DFPT Γ-point phonons, permittivity and Born charges with their ground state (10 atoms, 98 k-points, further k-points of its own for the field's response): 14 s on 16 vCPUs (AMD EPYC).", "pydefect, finite-size charge corrections, 9 runs: 2 s each on 4 vCPUs (AMD EPYC), summing to 18 s.", "Its runs, timed or not, include those on the perfect crystal, and the semilocal search for the defect's structures."]}}